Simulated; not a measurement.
{"formula": "LiBH4", "space_group": "Pnma", "property": "vacancy", "of": {"defect": "H vacancy", "site": ["H", "8d", 0.2099, 0.0258, 0.4243], "charge": 0}, "method": {"name": "r²SCAN supercell, relaxed in a fixed cell", "program": "dft", "known_error": "In 25 pure metals the vacancy's energy was 0.3 eV from the measured one on average and up to 1.1 eV off, and five vacancies other than O's in compounds with a gap were 0.2 to 1.1 eV too low; no alloy or metallic compound was checked, and of magnetic compounds only two oxides, whose O vacancies were 0.3 and 0.9 eV too high."}, "notes": ["It is in a supercell of 96 atoms that repeats every 9.7 Å.", "In the compound the chemical potential of H is at most its element's, and wherever it is lower, the vacancy costs less by as much.", "Only the neutral defect was calculated, though in a crystal with a gap a charged one may cost less.", "An element's sites are numbered in the order in which the structure lists them.", "The remaining notes are on the crystal's structure and ground state.", "The gap in r²SCAN is typically 20 to 30% too narrow, by our tests."], "values": {"formation_energy_with_its_atom_put_in_its_element_eV": 1.89, "the_same_with_no_atom_moved_eV": 2.04, "element_as": "H₂ molecules", "change_of_net_moment_muB": 1.0}, "structure": {"cell": {"a": 7.189, "b": 4.369, "c": 6.548}, "sites": [["Li", "4c", 0.1563, 0.25, 0.1138], ["B", "4c", 0.3105, 0.25, 0.4257], ["H", "4c", 0.4038, 0.25, 0.2695], ["H", "4c", 0.4105, 0.25, 0.5757], ["H", "8d", 0.2099, 0.0258, 0.4243]], "relaxed_in": "r²SCAN", "starting_structure": "a calculated one from the Materials Project"}, "ground_state": {"method": "r²SCAN", "program": "dft", "energy_above_hull_meV_per_atom": 0, "magnetic_order": "none"}, "notes_on_the_results": {"notes": ["Of the sites that DFT relaxed, the cheapest is H3.", "Relaxing moves the nearest atom, B, by 0.05 Å outwards.", "The crystal's gap in r²SCAN is 7.61 eV, and the vacancy leaves 1.0 electrons in it, about 3.0 eV above the valence band, and 1.0 empty states in it, about 5.5 eV above the valence band.", "A learned potential (PET-OMat) gave DFT its first guesses, and found no other low minimum by pushing the atoms around this vacancy. From the undistorted crystal, DFT reached the same energy. Also relaxed: H1, 0.03 eV higher (its largest move is H's 0.25 Å and its highest filled level lies about 3.0 eV above the valence band); H2, 0.06 eV higher (its largest move is H's 0.16 Å and its highest filled level lies about 2.8 eV above the valence band)."]}, "run_times": {"this_property": ["The learned potential PET-OMat, relaxations of a supercell with a vacancy (95 atoms, 3 defect positions): 1.8 min on 16 vCPUs (AMD EPYC).", "r²SCAN relaxation in a fixed cell, 11 runs (2×2×2 k-mesh): from 8 s (95 atoms, 6 steps) to 79 s (95 atoms, spin-polarised, 8 steps) on 16 vCPUs, summing to 4.6 min.", "r²SCAN single point, 16 runs (95 atoms, spin-polarised): from 12 s to 59 s (both of those: 16 k-points) on 16 vCPUs, summing to 6.8 min.", "r²SCAN single point, 2 runs (24 atoms): 9 s (32 k-points) and 9 s (64 k-points) on 4 vCPUs (Intel Xeon).", "Together these used 3.5 vCPU-hours.", "Its runs, timed or not, include those on the perfect crystal, but not any shared ones behind its element's energy."]}}